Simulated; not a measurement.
{"material": "amorphous Al₀.₆Sn₀.₄O₁.₀₃N₀.₄₄ on GaN", "family": "amorphous insulators on GaN and silicon carbide", "design": {"channel": "GaN", "host": "Al", "guest": "Sn", "share": 0.4, "nitrogen": 0.3}, "what": "one cell of amorphous Al₀.₆Sn₀.₄O₁.₀₃N₀.₄₄", "formula": "Al30Sn20N22O52", "method": "Quenched from the melt with the learned potential PET-MAD, which also gave the vibrations, and relaxed with its cell in r²SCAN (our DFT code). The gap with vibrations is from one snapshot, so its difference from the gap at rest is noisy. A gap is at Γ. It passes over one filled level for every 20 anions, and up to as many empty ones that are spread over fewer than ten atoms. The optical permittivity is from r²SCAN in VASP.", "check_against_measurements": {"summary": "Barriers for holes were compared with 18 photoemission values from three groups, mostly of simple oxides on GaN. A change of insulator within one group's values was 0.63 eV off, against 1.03 eV for predicting no change, but among the metal oxides alone it was hardly better than predicting no change. Barriers for electrons failed the same check (1.6 eV off, no better than no change), and oxynitrides, the interface's own dipole and the other properties are unchecked.", "properties": {"barrier for holes": {"bar": "missed, with an error in a change of 0.63 eV, where 0.5 was allowed and predicting no change gives 1.03", "least_change_taken_as_resolved": "0.65 eV"}}, "failed": {"barrier for electrons": "an error in a change of 1.63 eV, against a bar of 0.50 and 1.60 for predicting no change"}}, "caveats": ["By our own rule, a cell is partly crystallised if its cations' strongest Bragg peak is over half a perfect crystal's. Glassy ones have 0.15 to 0.4 of it, and some lie between.", "The hybrid's gaps of these glasses can miss those of real films by about 2 eV either way. Silica's is 9.9 eV against a measured 8.9 (Afanas'ev and Stesmans, 2000), and MgO's barriers on GaN are 2.3 eV for holes and 0.1 for electrons, against a measured 1.2 and 2.8 (Supardan and colleagues, 2019)."], "caution": "Some of these results are doubtful; see the notes after them.", "quench_ps": 14.7, "partly_crystallised": false, "density_g_cm3": 4.465, "optical_permittivity_zz": 4.022, "gap_ev": {"r2scan": 1.671, "hse06": 2.501, "dielectric_dependent_pbe0": 3.222, "dielectric_dependent_pbe0_with_vibrations": 3.161}, "cations": {"Al": {"anions_around": 4.433, "median_bond_angstrom": 1.831}, "Sn": {"anions_around": 4.8, "median_bond_angstrom": 2.077}}, "largest_force_left_ev_angstrom": 0.047, "structure_from_learned_potential": {"lattice_angstrom": [[11.716, 0.0, 0.0], [0.0, 11.716, 0.0], [0.0, 0.0, 11.716]], "sites_fractional": [["O", 0.0737, 0.9969, 0.8278], ["O", 0.0529, 0.5584, 0.3628], ["O", 0.1402, 0.6023, 0.0864], ["N", 0.9412, 0.0841, 0.3851], ["Al", 0.7421, 0.6887, 0.5294], ["N", 0.4059, 0.5264, 0.9747], ["Al", 0.5893, 0.1533, 0.8961], ["O", 0.2591, 0.9586, 0.6354], ["Al", 0.0408, 0.0143, 0.9743], ["O", 0.1217, 0.7245, 0.5224], ["O", 0.8863, 0.0587, 0.9453], ["O", 0.0628, 0.1053, 0.6137], ["Al", 0.3667, 0.5201, 0.6061], ["N", 0.2797, 0.13, 0.7725], ["Al", 0.5154, 0.9082, 0.9206], ["O", 0.5316, 0.1866, 0.2983], ["Al", 0.0933, 0.5165, 0.2161], ["Al", 0.5931, 0.8039, 0.1832], ["Al", 0.5112, 0.3338, 0.2815], ["Al", 0.2555, 0.8427, 0.9647], ["Sn", 0.733, 0.9702, 0.5786], ["Sn", 0.3193, 0.1233, 0.9432], ["Sn", 0.826, 0.4741, 0.651], ["Al", 0.5754, 0.1305, 0.4345], ["O", 0.1594, 0.1156, 0.0093], ["Al", 0.2879, 0.2972, 0.7488], ["Sn", 0.0871, 0.0202, 0.2947], ["O", 0.1747, 0.1643, 0.3123], ["Al", 0.0337, 0.6081, 0.7251], ["O", 0.141, 0.5702, 0.83], ["O", 0.5547, 0.8995, 0.0734], ["Al", 0.2523, 0.2827, 0.263], ["O", 0.4941, 0.4671, 0.5481], ["N", 0.9966, 0.7759, 0.2719], ["Sn", 0.3554, 0.6236, 0.1232], ["O", 0.5423, 0.1817, 0.7568], ["Sn", 0.9996, 0.2616, 0.3269], ["Al", 0.5748, 0.5423, 0.4406], ["O", 0.2925, 0.7522, 0.8566], ["N", 0.6126, 0.4538, 0.3104], ["O", 0.5501, 0.7598, 0.871], ["O", 0.1122, 0.9463, 0.4493], ["Sn", 0.7841, 0.4661, 0.3479], ["Al", 0.1583, 0.0411, 0.7191], ["N", 0.8933, 0.9018, 0.5825], ["O", 0.4787, 0.9347, 0.7622], ["O", 0.4142, 0.7995, 0.5455], ["N", 0.1156, 0.3609, 0.2265], ["O", 0.4976, 0.0473, 0.5319], ["O", 0.0166, 0.5332, 0.5988], ["N", 0.6841, 0.3859, 0.7226], ["Al", 0.0185, 0.7037, 0.4147], ["Sn", 0.2397, 0.8445, 0.5119], ["O", 0.4961, 0.8396, 0.2884], ["O", 0.435, 0.5994, 0.3878], ["N", 0.7685, 0.0703, 0.7157], ["O", 0.253, 0.5045, 0.5018], ["O", 0.8241, 0.6516, 0.6613], ["N", 0.0867, 0.8554, 0.9924], ["Sn", 0.5468, 0.3224, 0.6337], ["N", 0.6806, 0.8112, 0.632], ["Sn", 0.0328, 0.5309, 0.9699], ["Al", 0.098, 0.4767, 0.4872], ["Sn", 0.8182, 0.1775, 0.0535], ["O", 0.8397, 0.8545, 0.8446], ["Sn", 0.1114, 0.2717, 0.0717], ["O", 0.9547, 0.5031, 0.1291], ["N", 0.9826, 0.0495, 0.1464], ["Al", 0.8641, 0.797, 0.6986], ["O", 0.3666, 0.3585, 0.3335], ["O", 0.3852, 0.2648, 0.6285], ["N", 0.5355, 0.6546, 0.1396], ["O", 0.7908, 0.6106, 0.2336], ["N", 0.9157, 0.3109, 0.6876], ["N", 0.4805, 0.1774, 0.0079], ["O", 0.193, 0.9261, 0.214], ["Sn", 0.1149, 0.7822, 0.1489], ["O", 0.9443, 0.5057, 0.8035], ["Al", 0.0435, 0.2545, 0.6047], ["Al", 0.6016, 0.5073, 0.1622], ["Al", 0.969, 0.7914, 0.9037], ["Sn", 0.4134, 0.0747, 0.6731], ["O", 0.2937, 0.2802, 0.116], ["N", 0.9718, 0.1723, 0.1478], ["O", 0.6226, 0.2523, 0.503], ["Al", 0.9909, 0.0039, 0.5233], ["Sn", 0.3131, 0.589, 0.8363], ["O", 0.8617, 0.713, 0.4324], ["Al", 0.8431, 0.7441, 0.2854], ["O", 0.3241, 0.305, 0.9009], ["N", 0.0563, 0.3294, 0.473], ["Al", 0.4613, 0.7519, 0.407], ["O", 0.6089, 0.6923, 0.4458], ["O", 0.1371, 0.3138, 0.7125], ["O", 0.3094, 0.8029, 0.3629], ["Al", 0.7823, 0.9934, 0.8525], ["Sn", 0.5142, 0.7848, 0.6865], ["O", 0.9174, 0.6694, 0.987], ["Al", 0.3446, 0.8857, 0.2345], ["O", 0.8471, 0.3292, 0.2861], ["N", 0.2958, 0.7818, 0.111], ["Sn", 0.7699, 0.2358, 0.7425], ["O", 0.3881, 0.0262, 0.2049], ["O", 0.74, 0.8429, 0.2366], ["Sn", 0.5719, 0.6183, 0.9643], ["O", 0.6374, 0.0089, 0.9065], ["Al", 0.0201, 0.3665, 0.7938], ["O", 0.3186, 0.4511, 0.7289], ["O", 0.6932, 0.0308, 0.4158], ["O", 0.3609, 0.9537, 0.9524], ["Al", 0.3261, 0.5023, 0.3693], ["N", 0.6992, 0.523, 0.0334], ["N", 0.7382, 0.5203, 0.5029], ["Al", 0.8328, 0.5817, 0.0875], ["Al", 0.406, 0.3389, 0.0255], ["O", 0.0007, 0.7466, 0.7626], ["O", 0.7211, 0.229, 0.9195], ["O", 0.4181, 0.6351, 0.6972], ["Sn", 0.8083, 0.0181, 0.2787], ["O", 0.258, 0.5495, 0.2467], ["N", 0.0432, 0.3586, 0.9448], ["N", 0.7097, 0.0982, 0.1606], ["O", 0.5018, 0.3888, 0.1358], ["Sn", 0.5343, 0.075, 0.1487]]}, "structure_after_r2scan": {"lattice_angstrom": [[11.278, -0.144, -0.169], [-0.144, 11.951, 0.131], [-0.169, 0.131, 11.936]], "sites_fractional": [["O", 0.0693, 0.9997, 0.831], ["O", 0.0401, 0.5499, 0.3682], ["O", 0.1462, 0.5829, 0.0709], ["N", 0.951, 0.09, 0.3805], ["Al", 0.7574, 0.6935, 0.5295], ["N", 0.394, 0.5164, 0.9695], ["Al", 0.5873, 0.147, 0.8994], ["O", 0.254, 0.9501, 0.6417], ["Al", 0.0438, 0.0214, 0.9765], ["O", 0.1254, 0.7247, 0.5147], ["O", 0.8858, 0.0593, 0.9536], ["O", 0.0667, 0.1099, 0.6129], ["Al", 0.3675, 0.5232, 0.6061], ["N", 0.2807, 0.1275, 0.7679], ["Al", 0.5136, 0.9014, 0.9181], ["O", 0.5302, 0.1917, 0.3], ["Al", 0.0832, 0.5204, 0.2163], ["Al", 0.5878, 0.7826, 0.1604], ["Al", 0.5129, 0.3365, 0.2823], ["Al", 0.2532, 0.8382, 0.9663], ["Sn", 0.7369, 0.9774, 0.5868], ["Sn", 0.32, 0.1217, 0.9352], ["Sn", 0.8222, 0.4626, 0.651], ["Al", 0.5714, 0.1374, 0.4376], ["O", 0.1596, 0.1324, 0.9964], ["Al", 0.2942, 0.2942, 0.7466], ["Sn", 0.1021, 0.0318, 0.2934], ["O", 0.1901, 0.1748, 0.3142], ["Al", 0.0032, 0.618, 0.7167], ["O", 0.1231, 0.5465, 0.8121], ["O", 0.5422, 0.8868, 0.0656], ["Al", 0.2504, 0.2973, 0.258], ["O", 0.5004, 0.4741, 0.5557], ["N", 0.9974, 0.7541, 0.2624], ["Sn", 0.3297, 0.616, 0.1088], ["O", 0.5374, 0.1746, 0.7615], ["Sn", 0.9985, 0.26, 0.3296], ["Al", 0.5794, 0.5448, 0.4435], ["O", 0.2814, 0.7302, 0.8798], ["N", 0.6105, 0.4571, 0.3171], ["O", 0.5479, 0.7534, 0.8701], ["O", 0.1254, 0.9542, 0.4461], ["Sn", 0.7917, 0.4619, 0.3561], ["Al", 0.1534, 0.0368, 0.7202], ["N", 0.9031, 0.9151, 0.5845], ["O", 0.4817, 0.9271, 0.7594], ["O", 0.4269, 0.8046, 0.5441], ["N", 0.1062, 0.3662, 0.2238], ["O", 0.4856, 0.0548, 0.5308], ["O", 0.0172, 0.5213, 0.6076], ["N", 0.6797, 0.379, 0.7281], ["Al", 0.0211, 0.697, 0.4066], ["Sn", 0.2473, 0.8463, 0.5107], ["O", 0.514, 0.8228, 0.28], ["O", 0.4357, 0.6039, 0.3949], ["N", 0.7681, 0.0729, 0.7232], ["O", 0.2512, 0.5028, 0.5007], ["O", 0.854, 0.6649, 0.6528], ["N", 0.0875, 0.8652, 0.9952], ["Sn", 0.5433, 0.3222, 0.6312], ["N", 0.6919, 0.812, 0.6349], ["Sn", 0.0041, 0.5312, 0.9718], ["Al", 0.0914, 0.4725, 0.492], ["Sn", 0.8177, 0.1728, 0.0648], ["O", 0.8417, 0.8603, 0.8401], ["Sn", 0.1073, 0.2829, 0.0656], ["O", 0.9432, 0.5249, 0.1321], ["N", 0.0071, 0.0556, 0.141], ["Al", 0.872, 0.8103, 0.6981], ["O", 0.3664, 0.3723, 0.3294], ["O", 0.3793, 0.2649, 0.6241], ["N", 0.5153, 0.6401, 0.1338], ["O", 0.7904, 0.5997, 0.2566], ["N", 0.9183, 0.3153, 0.693], ["N", 0.4813, 0.1708, 0.0126], ["O", 0.198, 0.9257, 0.2207], ["Sn", 0.1122, 0.7943, 0.1501], ["O", 0.9169, 0.5117, 0.7997], ["Al", 0.0423, 0.256, 0.6113], ["Al", 0.6025, 0.5088, 0.1675], ["Al", 0.9726, 0.7984, 0.9027], ["Sn", 0.4128, 0.0677, 0.6749], ["O", 0.2896, 0.2971, 0.1135], ["N", 0.9868, 0.1703, 0.1481], ["O", 0.6203, 0.2582, 0.5042], ["Al", 0.0018, 0.0127, 0.5152], ["Sn", 0.2996, 0.5773, 0.8303], ["O", 0.8659, 0.7271, 0.4278], ["Al", 0.8345, 0.7483, 0.2804], ["O", 0.3335, 0.2991, 0.8961], ["N", 0.047, 0.3278, 0.4774], ["Al", 0.4718, 0.7522, 0.4074], ["O", 0.618, 0.693, 0.4524], ["O", 0.1412, 0.3146, 0.7167], ["O", 0.3204, 0.8073, 0.3661], ["Al", 0.7841, 0.9941, 0.8571], ["Sn", 0.5207, 0.7818, 0.6895], ["O", 0.9161, 0.6788, 0.9828], ["Al", 0.3546, 0.8757, 0.2343], ["O", 0.8397, 0.3248, 0.2914], ["N", 0.2924, 0.78, 0.1141], ["Sn", 0.774, 0.235, 0.7551], ["O", 0.3983, 0.0155, 0.2169], ["O", 0.7472, 0.7636, 0.1511], ["Sn", 0.5615, 0.6111, 0.9661], ["O", 0.6362, 0.0059, 0.9096], ["Al", 0.0351, 0.3943, 0.7874], ["O", 0.3298, 0.4468, 0.7272], ["O", 0.6927, 0.0423, 0.4329], ["O", 0.3558, 0.9507, 0.9407], ["Al", 0.3223, 0.5096, 0.3693], ["N", 0.7002, 0.5326, 0.0405], ["N", 0.7479, 0.5252, 0.5063], ["Al", 0.8198, 0.6217, 0.1029], ["Al", 0.4074, 0.343, 0.0228], ["O", 0.0126, 0.7538, 0.7694], ["O", 0.7223, 0.2243, 0.9221], ["O", 0.403, 0.6419, 0.6954], ["Sn", 0.8075, 0.9947, 0.3008], ["O", 0.2444, 0.5611, 0.2526], ["N", 0.0292, 0.3675, 0.9405], ["N", 0.7161, 0.0824, 0.1728], ["O", 0.5101, 0.3827, 0.1351], ["Sn", 0.5389, 0.0752, 0.1535]]}, "notes_on_the_results": {"known_limit": "Against 12 measured cases on GaN and SiC, ten of this method's conduction edges were within about 0.8 eV, as often high as low. MgO's was about 3 eV too low, and that of an oxide of Al and Ti 1.5 eV too high. So a change in the barrier for electrons between insulators was no better than predicting none. "}, "run_times": ["r²SCAN and HSE06 on the channel's crystal in our DFT code (4 atoms): 11 s on 16 vCPUs (Intel Xeon).", "melt, quench and vibrations of the glass with PET-MAD, 6 runs (124 atoms): 1,227 to 1,915 s each on 4 vCPUs (AMD EPYC, Intel Xeon).", "r²SCAN relaxation of the glass in our DFT code, 6 runs (124 atoms): 236 to 917 s each on 16 vCPUs (Intel Xeon).", "levels of the glass in our DFT code, once with HSE06 and twice with dielectric-dependent PBE0, 6 runs (124 atoms): 393 to 1,036 s each on 16 vCPUs (Intel Xeon).", "melt and quench of the insulator on the channel with PET-MAD, 10 runs (307 atoms): 857 to 1,522 s each on 16 vCPUs (AMD EPYC, Intel Xeon).", "r²SCAN relaxation of the stack in our DFT code, 10 runs (397 atoms): 455 to 1,430 s each on 16 vCPUs (Intel Xeon)."]}